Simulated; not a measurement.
{"formula": "W3MoSe2S6", "space_group": "P3m1", "property": "band gap", "method": {"name": "HSE06, without phonons or spin–orbit coupling, but for the values that name the coupling", "program": "dft", "known_error": "In our tests on 150 semiconductors to which it gave 1 to 4 eV, HSE06 missed the measured gap by 0.3 eV on average, and was up to about 1 eV too narrow in ionic ones."}, "notes": ["The change that spin–orbit coupling makes to the gap is from HSE06 made self-consistent with it.", "In our tests on 16 gaps under 4 eV, HSE06 with the coupling was 0.2 eV narrower than measured on average, and it can be 1 eV narrower in an ionic crystal."], "structure": {"cell": {"a": 3.202, "c": 25.288}, "sites": [["W", "1a", 0, 0, 0], ["W", "1a", 0, 0, 0.4993], ["W", "1b", "1/3", "2/3", 0.7454], ["Mo", "1b", "1/3", "2/3", 0.2539], ["Se", "1b", "1/3", "2/3", 0.0673], ["Se", "1b", "1/3", "2/3", 0.9327], ["S", "1a", 0, 0, 0.1927], ["S", "1a", 0, 0, 0.315], ["S", "1a", 0, 0, 0.684], ["S", "1a", 0, 0, 0.8068], ["S", "1b", "1/3", "2/3", 0.438], ["S", "1b", "1/3", "2/3", 0.5607]], "relaxed_in": "r²SCAN+rVV10", "starting_structure": "a calculated one from the Alexandria database"}, "values": {"band_gap_eV": 1.07, "gap_type": "direct", "valence_top_at": "K", "conduction_bottom_at": "K", "least_direct_gap_eV": 1.07, "band_gap_with_spin_orbit_eV": 0.78, "least_direct_gap_with_spin_orbit_eV": 0.78}, "ground_state": {"method": "r²SCAN+rVV10", "program": "dft", "energy_above_hull_meV_per_atom": 26, "band_gap_eV": 0.75, "band_gap_with_spin_orbit_eV": 0.58, "magnetic_order": "none"}, "run_times": {"this_property": ["HSE06 single point with band energies, 2 runs (12 atoms): 26 s (25 k-points, bands at 2 k-points) and 79 s (144 k-points, bands at 3 k-points) on 16 vCPUs (AMD EPYC).", "HSE06 single point (12 atoms, 144 k-points): 2.7 min on 16 vCPUs (AMD EPYC).", "HSE06+SOC single point with band energies (12 atoms, 25 k-points, bands at 2 k-points): 2.8 min on 16 vCPUs (AMD EPYC).", "Together these used 1.9 vCPU-hours."]}}